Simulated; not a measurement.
{"formula": "LiGa2SbO6", "space_group": "C2/c", "property": "refractive index and optical absorption", "method": {"name": "r²SCAN by independent particles, moved to HSE06's gap, without excitons, local fields, phonons or spin–orbit coupling", "program": "dft", "known_error": "In our tests on 54 crystals with direct gaps over 1.2 eV, it missed the refractive index measured below the gap by 3% on average, while Abbe numbers were about a quarter too high, and absorption near the edge was often only half the measured."}, "notes": ["If p, d or f levels of Sb form a band edge, spin–orbit coupling mixes them, which can shrink the spread between polarisations.", "The onsets share the error of HSE06's gap. In our tests on 31 oxides and halides of Zn, Cd, Ga, In, Ge, Sn or Sb, HSE06's gap was nearly always narrower than the measured one, by 0.55 eV on average.", "The remaining notes are on the crystal's structure and ground state.", "The gap in r²SCAN is typically 20 to 30% too narrow, by our tests."], "values": {"refractive_index_at_long_wavelengths": 1.84, "electronic_permittivity": 3.39, "refractive_index_at_589_nm": 1.87, "refractive_index_at_589_nm_by_polarisation": {"along b": 1.86, "at 23° from a": 1.86, "at 31° from c": 1.89}, "birefringence_at_long_wavelengths": 0.026, "birefringence_at_589_nm": 0.025, "abbe_number": 37, "onset_of_direct_absorption_at_1_per_μm_eV": 3.98, "onset_above_band_gap_eV": 0.14, "onset_of_direct_absorption_at_10_per_μm_eV": 5.08, "direct_absorption_at_589_nm_per_μm": 0, "efficiency_of_an_ideal_solar_cell_0.5_μm_thick_by_direct_absorption_percent": 0.1}, "structure": {"cell": {"a": 9.571, "b": 8.987, "c": 5.2, "beta": 98.3}, "sites": [["Li", "4e", 0, 0.0854, 0.25], ["Ga", "8f", 0.1911, 0.4028, 0.2968], ["Sb", "4e", 0, 0.7405, 0.25], ["O", "8f", 0.109, 0.2549, 0.094], ["O", "8f", 0.1175, 0.1022, 0.627], ["O", "8f", 0.129, 0.4192, 0.6246]], "relaxed_in": "r²SCAN", "starting_structure": "a calculated one from the Alexandria database"}, "ground_state": {"method": "r²SCAN", "program": "dft", "energy_above_hull_meV_per_atom": 40, "magnetic_order": "none"}, "notes_on_the_results": {"notes": ["Every transition is moved up by 1.12 eV, which makes the least direct gap 3.89 eV, as in HSE06. The band gap in HSE06 is 3.84 eV, and without phonons nothing is absorbed between the two.", "The transition across r²SCAN's least direct gap, at Γ, is allowed: its Kane energy 2|p|²/m is 1.20 eV, as a mean over polarisations.", "Some polarisation reaches 1 per μm at 3.90 eV, and at 4.56 eV all of them do, a spread of 0.66 eV. The first polarisation lies at 20° from a and the last along b, 90° apart."]}, "run_times": {"this_property": ["HSE06 single point with band energies (20 atoms, 54 k-points, bands at 5 k-points): 35 s on 16 vCPUs (Intel Xeon).", "r²SCAN single point with independent-particle optics (20 atoms, 90 k-points, 132 bands, k·p interpolation between the k-points): 97 s on 4 vCPUs (Intel Xeon).", "r²SCAN single point with independent-particle optics (20 atoms, 90 k-points, 1 k-point for the optics, 30 empty bands): 27 s on 4 vCPUs (Intel Xeon).", "Together these used 18 vCPU-minutes."]}}